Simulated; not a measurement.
{"formula": "Sr2ZrTe4", "space_group": "Pbam", "property": "surface energy and band edges", "of": {"face": "(2 0 1)", "termination": "Sr, with Te at 0.21 Å beneath it as cut"}, "method": {"name": "r²SCAN+rVV10 on a slab, with HSE06 for the band edges that are marked so", "program": "dft", "known_error": "In our tests on ten faces, ionisation energies were on average 0.4 eV off in HSE06 and 0.8 in r²SCAN, and up to 1.1 and 1.7 too low (MgO), and seven faces' affinities 0.3 and 0.4 eV off on average, and up to 0.9 and 1.2; the surface energy is untested."}, "notes": ["The cut breaks 7.4 Sr–Te (3.24 to 3.48 Å) and 2.5 Zr–Te (2.99 Å) bonds per nm², for the two new faces together.", "The slab is bare and stoichiometric. A learned potential (PET-OMat) chose its cut and starting positions, from which r²SCAN+rVV10 relaxed it, with its middle held. A reconstruction may have been missed.", "The remaining notes are on the crystal's structure and ground state.", "Without spin–orbit coupling, a narrow gap in r²SCAN+rVV10 of a compound of Sb, Te, Hg or Tl can be too wide as well as too narrow.", "With spin–orbit coupling a gap in r²SCAN+rVV10 is usually too narrow, so it needn't be nearer the real one than the gap without."], "caution": "Some of these results are doubtful; see the notes after them.", "structure": {"cell": {"a": 8.218, "b": 13.367, "c": 4.445}, "sites": [["Sr", "4g", 0.0968, 0.3206, 0], ["Zr", "2b", 0, 0, 0.5], ["Te", "4g", 0.2282, 0.0511, 0], ["Te", "4h", 0.1186, 0.7975, 0.5]], "relaxed_in": "r²SCAN+rVV10", "starting_structure": "a guess, made by putting other elements into a known structure and scaling its cell", "slab": {"atoms": 84, "thickness_A": 18.1, "surface_cell": {"a": 12.11, "b": 13.37, "gamma": 90.0}}}, "values": {"surface_energy_J_per_m2": 0.38, "ionisation_energy_eV": 4.14, "electron_affinity_eV": 3.63, "ionisation_energy_hse06_eV": 4.3, "electron_affinity_hse06_eV": 3.45, "gap_at_face_eV": 0.5, "tensile_surface_stress_averaged_over_directions_N_per_m": 0.2, "outer_atoms_move_out_from_slab_middle_A": {"Sr": -0.18}}, "ground_state": {"method": "r²SCAN+rVV10", "program": "dft", "energy_above_hull_meV_per_atom": 88, "magnetic_order": "none"}, "notes_on_the_results": {"notes": ["The surface stress isn't converged with thickness: a thinner slab gives 0.5 N/m.", "The values leave out spin–orbit coupling, which takes the crystal's gap from 0.50 to 0.34 eV, and can move both band edges."]}, "run_times": {"this_property": ["The learned potential PET-OMat, first guess at the structure, which DFT may not use (14 atoms): 7 s on 4 vCPUs (Intel Xeon).", "The learned potential PET-OMat, screening and relaxations of candidate slabs, 3 runs (at most 128 atoms): from 44 s (1 face) to 4.6 min (13 faces) on 16 vCPUs, summing to 6.7 min.", "r²SCAN+rVV10 relaxation in a fixed cell, 6 runs (cell with vacuum): from 11 s (14 atoms, 15 k-points, 5 steps) to 1.7 min (84 atoms, 4 k-points, 8 steps) on 16 vCPUs, summing to 6.0 min.", "r²SCAN+rVV10 single point, 10 runs: from 8 s (14 atoms, 108 k-points) to 76 s (70 atoms, 8 k-points, cell with vacuum) on 16 vCPUs (AMD EPYC), summing to 5.8 min.", "r²SCAN+rVV10 single point, 3 runs (14 atoms): from 14 s (8 k-points, cell with vacuum) to 38 s (84 k-points) on 4 vCPUs, summing to 74 s.", "r²SCAN+rVV10 single point with band energies, 3 runs (cell with vacuum): from 83 s (28 atoms, 28 k-points, bands at 26 k-points) to 3.4 min (84 atoms, 9 k-points, bands at 12 k-points) on 16 vCPUs (AMD EPYC), summing to 7.3 min.", "r²SCAN+rVV10 single point with band energies, 2 runs (14 atoms, bands at 1 k-point): 34 s (48 k-points) and 35 s (32 k-points) on 4 vCPUs (Intel Xeon).", "HSE06 single point (14 atoms, 32 k-points): 49 s on 32 vCPUs (Intel Xeon).", "HSE06 single point, 3 runs (cell with vacuum): from 29 s (14 atoms, 8 k-points) to 5.5 min (56 atoms, 4 k-points) on 16 vCPUs (AMD EPYC), summing to 8.7 min.", "Together these used 9.8 vCPU-hours.", "These runs were for 3 cuts of its faces together."]}}